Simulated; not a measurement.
{"material": "amorphous Si₇₈La₂₂ oxynitride with 47% N", "family": "silicate glasses and oxynitrides", "design": {"base": "Si", "second": "La", "second_percent": 22, "third": null, "third_percent": 0, "fourth": null, "fourth_percent": 0, "nitrogen": 47}, "nominal_atomic_percent": {"La": 8.69, "N": 28.43, "O": 32.05, "Si": 30.83}, "method": "One cell of this glass, which learned potentials quenched from the melt and DFT then relaxed. One cell's values scatter about the glass's. Springs kept the hot anions from pairing. So fast a quench leaves more disorder than a real glass has, and the composition may really crystallise or unmix. VASP then calculated the cells in r²SCAN+rVV10 at one k-point, without spin. A cell counts as relaxed if no force is over 0.15 eV/Å. A learned potential proposes how the ions follow a strain or a field, and directions in which it slides are pinned. That can leave one cell's modulus a fifth too high. The moduli are Voigt's averages, an upper bound. Neighbours are counted within 1.32 times the cation's usual distance to its three nearest anions, and their means are over the cations. The mean bond length averages each kind of bond's median. The formation energy is from the elements' crystals and molecules, whose runs had their own cutoff and k-meshes, with no correction. The electrons' responses are plain r²SCAN's. The spectrum is of independent electrons on a finer mesh, with the empty bands raised by HSE06's shift. Tauc's line is fitted where α is 30,000 to 200,000 per cm, and no gap is given where it ends well below the cells' lowest transitions. The index is at 633 nm, from ε∞ in a finite field, with that spectrum's dispersion.", "check_against_measurements": {"summary": "Against measurements on dense films and bulk glasses of oxides and oxynitrides, this method's mean error, and its root-mean-square error in a change, were: density 1% low and 5% (45 cases); Young's modulus 18% low and 21% (29 cases); index 1% high and 3% (34 cases); dielectric constant κ 3% low and 37% (76 cases); Tauc gap 13% low and 23% (31 cases, and 1 with no value). Over amorphous materials of all sorts, they were 1% high and 2% for 50 bond lengths, and 1% high and 13% for 53 coordination numbers. No formation energy or thermal conductivity was compared.", "properties": {"density": {"bar": "met", "least_change_taken_as_resolved": "12%"}, "Young's modulus": {"bar": "missed, with an error in a change of 21% (23% among films), against a bar of 11% and 64% for predicting no change", "least_change_taken_as_resolved": "26%"}, "refractive index": {"bar": "missed, with an error in a change of 4.1% among films, against a bar of 3.5% and 19% for predicting no change", "least_change_taken_as_resolved": "7%"}, "dielectric constant κ": {"bar": "missed, with an error in a change of 37% (45% among films), against a bar of 15% and 90% for predicting no change", "least_change_taken_as_resolved": "57%"}, "Tauc gap": {"bar": "missed, with an error in a change of 23%, against a bar of 9% and 39% for predicting no change", "least_change_taken_as_resolved": "26%"}, "mean bond length": {"bar": "missed, with an error in a change of 2.7% among films, against a bar of 2% and 22% for predicting no change", "least_change_taken_as_resolved": "4%"}, "mean coordination number": {"bar": "missed, with an error in a change of 13% (15% among films), against a bar of 10% and 69% for predicting no change", "least_change_taken_as_resolved": "17%"}}}, "atoms_in_the_cell": {"La": 9, "N": 29, "O": 32, "Si": 31}, "density_g_per_cm3": 3.839, "youngs_modulus_gpa": 117.246, "mean_coordination": 4.775, "mean_bond_length_angstrom": 2.035, "formation_energy_ev_per_atom": -2.198, "bulk_modulus_gpa": 87.029, "shear_modulus_gpa": 45.962, "failures": [], "structure_from_the_learned_potential": {"cubic_cell_side_angstrom": 10.97, "positions_angstrom": {"La": [[1.986, 7.091, 10.767], [9.329, 5.367, 5.54], [7.723, 10.517, 4.721], [8.654, 10.836, 9.468], [6.746, 2.9, 2.694], [10.718, 1.918, 3.818], [4.401, 9.14, 2.6], [1.902, 4.674, 7.134], [4.613, 9.879, 9.875]], "N": [[6.52, 5.888, 8.708], [7.536, 8.317, 9.858], [4.395, 4.569, 8.78], [8.198, 7.626, 5.442], [10.321, 3.213, 10.143], [8.127, 10.077, 1.138], [1.543, 1.913, 5.513], [10.508, 8.74, 6.153], [9.074, 6.978, 7.857], [4.109, 2.304, 10.434], [9.163, 5.767, 9.98], [3.956, 6.805, 7.261], [1.936, 0.129, 10.159], [0.229, 4.671, 0.892], [6.54, 1.488, 0.843], [1.532, 0.422, 3.203], [10.464, 0.558, 0.745], [4.492, 9.616, 7.359], [0.747, 10.813, 7.459], [3.438, 10.725, 5.066], [4.605, 4.581, 2.756], [1.421, 8.769, 4.092], [10.16, 4.424, 7.596], [3.459, 4.927, 5.352], [3.292, 5.089, 0.336], [8.679, 9.922, 7.246], [10.936, 9.454, 9.864], [5.861, 9.405, 0.83], [3.95, 7.859, 4.69]], "O": [[10.16, 6.452, 2.49], [6.153, 0.142, 3.041], [5.501, 3.219, 4.803], [3.605, 7.187, 1.708], [0.824, 2.447, 7.953], [4.276, 7.4, 9.729], [10.16, 9.95, 2.975], [2.115, 8.504, 6.388], [0.575, 6.336, 5.602], [1.955, 3.779, 9.654], [8.699, 1.092, 2.803], [3.753, 0.149, 1.016], [7.857, 7.308, 1.362], [3.411, 2.379, 3.794], [5.897, 6.223, 5.282], [7.674, 2.107, 5.108], [2.372, 8.811, 8.794], [9.951, 0.396, 5.382], [10.7, 4.292, 3.703], [0.785, 6.249, 8.799], [3.172, 1.065, 7.468], [6.489, 8.434, 3.612], [5.607, 0.988, 6.292], [9.227, 1.712, 8.169], [6.51, 3.446, 7.203], [1.919, 5.574, 2.676], [6.578, 3.264, 9.814], [1.771, 2.303, 0.773], [7.716, 5.895, 3.522], [6.111, 0.63, 9.354], [8.532, 4.652, 1.355], [1.214, 9.385, 1.381]], "Si": [[1.565, 1.303, 7.054], [2.886, 9.072, 4.984], [2.907, 1.228, 0.178], [0.36, 5.222, 2.521], [10.192, 5.868, 8.566], [6.103, 4.202, 8.585], [10.244, 2.899, 8.422], [4.232, 0.117, 6.605], [1.218, 10.06, 8.924], [2.533, 1.113, 4.358], [6.947, 7.167, 4.459], [0.846, 9.891, 2.942], [8.581, 6.141, 2.15], [3.375, 8.39, 7.516], [9.648, 4.548, 0.071], [10.261, 10.374, 6.607], [7.375, 8.625, 0.522], [0.759, 7.918, 5.449], [8.973, 8.285, 6.768], [4.81, 6.29, 8.692], [6.595, 10.886, 1.476], [3.551, 3.928, 10.162], [6.343, 2.432, 5.946], [9.401, 10.923, 1.836], [5.819, 1.89, 10.35], [4.079, 3.865, 4.185], [0.912, 3.398, 10.89], [4.281, 6.425, 5.525], [0.586, 10.418, 0.173], [7.934, 6.819, 9.204], [3.495, 5.549, 1.937]]}}, "structure_relaxed_by_dft": {"cubic_cell_side_angstrom": 10.955, "positions_angstrom": {"La": [[1.925, 7.094, 10.764], [9.273, 5.338, 5.548], [7.725, 10.505, 4.715], [8.614, 10.832, 9.453], [6.722, 2.894, 2.695], [10.696, 1.9, 3.803], [4.372, 9.15, 2.607], [1.906, 4.635, 7.103], [4.589, 9.882, 9.862]], "N": [[6.522, 5.882, 8.695], [7.535, 8.315, 9.833], [4.393, 4.561, 8.773], [8.198, 7.607, 5.417], [10.307, 3.205, 10.12], [8.116, 10.051, 1.144], [1.566, 1.935, 5.498], [10.502, 8.735, 6.136], [9.075, 6.961, 7.836], [4.106, 2.314, 10.44], [9.154, 5.746, 9.957], [3.954, 6.777, 7.251], [1.944, 0.128, 10.151], [0.212, 4.649, 0.911], [6.549, 1.483, 0.836], [1.545, 0.417, 3.195], [10.46, 0.562, 0.761], [4.477, 9.603, 7.359], [0.761, 10.799, 7.447], [3.446, 10.711, 5.057], [4.61, 4.606, 2.753], [1.438, 8.754, 4.093], [10.151, 4.404, 7.58], [3.446, 4.921, 5.338], [3.264, 5.109, 0.331], [8.667, 9.902, 7.229], [10.925, 9.432, 9.853], [5.847, 9.398, 0.829], [3.968, 7.86, 4.699]], "O": [[10.137, 6.445, 2.483], [6.148, 0.151, 3.043], [5.478, 3.226, 4.813], [3.558, 7.207, 1.706], [0.835, 2.432, 7.946], [4.273, 7.412, 9.7], [10.151, 9.94, 2.986], [2.117, 8.469, 6.396], [0.543, 6.314, 5.596], [1.947, 3.771, 9.643], [8.675, 1.084, 2.799], [3.758, 0.157, 1.033], [7.826, 7.276, 1.342], [3.421, 2.381, 3.754], [5.897, 6.2, 5.283], [7.687, 2.181, 5.064], [2.374, 8.795, 8.803], [9.938, 0.416, 5.388], [10.646, 4.28, 3.708], [0.792, 6.24, 8.787], [3.197, 1.086, 7.443], [6.477, 8.424, 3.602], [5.644, 0.978, 6.271], [9.224, 1.693, 8.13], [6.518, 3.428, 7.208], [1.909, 5.562, 2.693], [6.579, 3.272, 9.821], [1.769, 2.3, 0.788], [7.694, 5.873, 3.515], [6.089, 0.64, 9.335], [8.505, 4.633, 1.352], [1.211, 9.356, 1.38]], "Si": [[1.581, 1.301, 7.032], [2.889, 9.059, 5.002], [2.905, 1.234, 0.188], [0.349, 5.214, 2.533], [10.186, 5.845, 8.545], [6.102, 4.202, 8.583], [10.238, 2.886, 8.402], [4.252, 0.113, 6.588], [1.221, 10.047, 8.915], [2.546, 1.122, 4.34], [6.934, 7.152, 4.453], [0.856, 9.873, 2.948], [8.557, 6.123, 2.143], [3.38, 8.358, 7.531], [9.626, 4.525, 0.066], [10.252, 10.365, 6.605], [7.354, 8.609, 0.515], [0.755, 7.895, 5.438], [8.97, 8.267, 6.743], [4.81, 6.279, 8.681], [6.583, 10.87, 1.474], [3.539, 3.937, 10.152], [6.351, 2.442, 5.93], [9.386, 10.897, 1.834], [5.812, 1.898, 10.345], [4.068, 3.87, 4.165], [0.909, 3.392, 10.882], [4.274, 6.417, 5.516], [0.579, 10.398, 0.175], [7.934, 6.815, 9.187], [3.488, 5.559, 1.932]]}}, "run_times": ["melt and quench on the learned potential PET-MAD-S 1.6 (with VASP's single points, to correct its pressure), 6 runs (99 to 104 atoms): 3,085 to 7,212 s each on 4 vCPUs (AMD EPYC, Intel Xeon).", "r²SCAN+rVV10 relaxation in VASP, 6 runs (99 to 104 atoms): 270 to 687 s each on 16 vCPUs (AMD EPYC, Intel Xeon).", "r²SCAN response to a field in VASP, 4 runs (99 to 104 atoms): 1,511 to 1,944 s each on 16 vCPUs (AMD EPYC, Intel Xeon).", "r²SCAN+rVV10 force constants in VASP, 4 runs (99 to 104 atoms): 556 to 1,379 s each on 16 vCPUs (AMD EPYC, Intel Xeon).", "r²SCAN+rVV10 elastic constants in VASP, 6 runs (99 to 104 atoms): 833 to 2,032 s each on 16 vCPUs (AMD EPYC, Intel Xeon).", "HSE06 levels in VASP, 4 runs (99 to 104 atoms): 123 to 256 s each on 16 vCPUs (Intel Xeon).", "r²SCAN optical spectrum in VASP, 4 runs (99 to 104 atoms): 689 to 1,900 s each on 16 vCPUs (AMD EPYC, Intel Xeon)."]}